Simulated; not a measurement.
{"formula": "Ac4N2Te2S", "space_group": "C2/m", "property": "orbital make-up of the electronic states", "method": {"name": "r²SCAN+rVV10, with Löwdin's projections of the states", "program": "our DFT code", "known_error": "In our tests on 61 crystals, our DFT code and VASP agreed within 0.05 eV on a centre and 1 point on a share nine times in ten, but another choice of orbitals often changes a share by 10 to 60% of itself, and typically moves a centre by 0.1 eV, or by 0.3 for an early metal's d and 0.7 for a metal's p."}, "notes": ["Our DFT code projects the states on free atoms' orbitals, made orthogonal by Löwdin's method, and our own script averages over energy, so counts and shares are approximate.", "A shell's centre is the mean energy of the middle 80% of its filled states, over all its element's atoms, and its marks are the means around their 10% and 90% points. Its count includes its share of the bonds, so a formally empty shell has one too.", "What a shell has below the lowest energy that is counted, as in the 2s bands of N, O and F, is left out, so its count can be short.", "Energies are from the valence-band top, and states are counted down to −12 eV, or −17 for Te 5s. A shell may have gaps between its marks, so its centre is a mean and needn't be a level. Weight in a distant band can pull a mark far out, and the centre too.", "The shares of the highest filled and the lowest empty state are means over any states that are degenerate with them. Those within 0.3 eV can differ, since a flatter band nearby can outweigh that state.", "The rest of the states lies in shells that aren't named, such as most elements' outer s, or in no orbital, as between the atoms. Most metals' empty p shells aren't projected on, so their neighbours' counts and shares take in part of that weight.", "The d shell of Ac is wide enough to take in part of the neighbours' states, so its weight in the filled states can be too high.", "The f shell of Ac is empty in the free atom, so its count is mixed in from other states, and its weight in the filled states depends much on the projection.", "r²SCAN puts the empty f levels of Ac too low, so their share of the lowest empty states can be too high.", "These states are calculated without spin–orbit coupling, which would split Te 5p.", "The remaining notes are on the crystal's structure and ground state.", "Without spin–orbit coupling, a narrow gap in r²SCAN+rVV10 of a compound of Sb, Te, Hg or Tl can be too wide as well as too narrow."], "values": {"filled_shells": {"Ac 6d": {"electrons_per_atom": 1.6, "centre_eV": -2.42, "lower_mark_eV": -8.8, "upper_mark_eV": -0.8}, "Ac 5f": {"electrons_per_atom": 0.5, "centre_eV": -2.1, "lower_mark_eV": -9.2, "upper_mark_eV": -0.4}, "N 2p": {"electrons_per_atom": 3.8, "centre_eV": -1.04, "lower_mark_eV": -2.0, "upper_mark_eV": -0.4}, "Te 5s": {"electrons_per_atom": 1.6, "centre_eV": -9.96, "lower_mark_eV": -10.6, "upper_mark_eV": -9.7}, "Te 5p": {"electrons_per_atom": 4.5, "centre_eV": -1.58, "lower_mark_eV": -2.8, "upper_mark_eV": -0.5}, "S 3p": {"electrons_per_atom": 4.5, "centre_eV": -2.92, "lower_mark_eV": -3.5, "upper_mark_eV": -1.5}}, "shares_within_0.3_eV_of_the_valence_band_top_percent": {"N 2p": 41, "Te 5p": 35, "Ac 5f": 10, "Ac 6d": 5, "S 3p": 3, "the rest": 5}, "shares_within_0.3_eV_of_the_conduction_band_bottom_percent": {"Ac 6d": 85, "Ac 5f": 4, "N 2p": 3, "Te 5p": 3, "the rest": 4}, "shares_of_the_highest_filled_state_percent": {"Te 5p": 43, "N 2p": 35, "Ac 5f": 9, "S 3p": 6, "Ac 6d": 2, "the rest": 5}, "shares_of_the_lowest_empty_state_percent": {"Ac 6d": 83, "N 2p": 6, "Ac 5f": 3, "Te 5p": 2, "the rest": 5}}, "structure": {"cell": {"a": 16.313, "b": 4.311, "c": 7.91, "beta": 109.28}, "sites": [["Ac", "4i", 0.2108, 0, 0.1595], ["Ac", "4i", 0.465, 0, 0.2358], ["N", "4i", 0.3282, 0, 0.0193], ["Te", "4i", 0.1301, 0, 0.5362], ["S", "2a", 0, 0, 0]], "relaxed_in": "r²SCAN+rVV10", "starting_structure": "a calculated one from the Alexandria database"}, "ground_state": {"method": "r²SCAN+rVV10", "program": "our DFT code", "energy_above_hull_meV_per_atom": 0, "magnetic_order": "none"}, "run_times": {"this_property": ["Our DFT code, r²SCAN+rVV10 single point with density of states (9 atoms, 144 k-points, 1,568-point k-mesh for the density of states): 46 s on 16 vCPUs (AMD EPYC)."]}}